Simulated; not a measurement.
{"title": "A matched pair for the selective deposition of Mo: MoCl₅, with BuSH as the inhibitor, on Mo(110) and on bare HfO₂", "precursor": "MoCl₅ [molybdenum pentachloride]", "inhibitor": "BuSH [butanethiol]", "co-reactant": "H₂ [hydrogen]", "series": ["Selective deposition: MoCl₅ [molybdenum pentachloride], after BuSH [butanethiol], on two surfaces. The first is bare Mo(110), and the second is each member in turn"], "method": "Plane-wave PAW DFT, on periodic slabs. Learned potentials quenched any glass and proposed the poses and paths, and r²SCAN+rVV10 refined the lowest, so it gives the structures, bond lengths and charges. The other functionals' energies are single points on those structures, with hybrids only where the slab has a gap. A lower pose or path may exist, and only a few sorts of first reaction were searched. On a layer those were up to three sorts at what is left of the surface, and one attack on the inhibitor.", "known_errors": "Such calculations failed our test of whether they predict a measured selectivity. A kinetic rule, which we fixed beforehand, turned their energies into a call of growth on one surface, on the other, or with no selectivity. It was right for 22 of 50 published cases (44%), where always saying “no selectivity” is right for 25. Of the 25 selective cases it got 6 and had 3 backwards, and it called 9 of the other 25 selective. Where all the functionals agreed it was right for 19 of 38. On 24 further cases it got 11, as does that same guess. This tests the slabs, the energies and that rule together, and says nothing of any one energy's accuracy. The simpler comparisons of rates that are given here weren't tested themselves, and neither they nor the methods' agreement should be read as a forecast of whether or where a film grows. Each surface is one small, ideal patch, which is taken to stay as it is. A rate is that of the most reactive site that was found, however scarce, so a face with few such sites can seem as reactive as one with many. Steps, grain boundaries, dirt, later reactions, the precursor's decomposition in the gas and the growth of nuclei are left out, so a ratio of first steps' rates isn't a film's selectivity. This method's transition states missed our check against measurements: r²SCAN+rVV10 put 18 of 19, mostly of small molecules on silicon and metals, lower against the gas than experiments do, and was off by 0.38 eV on average (76% of their mean size, or 3.7 decades in a rate at 250 °C), and rev-vdW-DF2 by 0.30 eV (59%). A second check judged r²SCAN+rVV10's mean errors by pass marks that we fixed beforehand. Its measurements are mostly of small molecules, and its desorptions mostly of weakly bound ones, near 200 K. The 55 free-energy barriers to desorption from metals were 22% off, mostly too high, which passes, but is no better than guessing one value for all (rev-vdW-DF2 was 30% off, mostly too low, and misses). Without Au and Ag r²SCAN+rVV10's error is 32%, which would miss. The 31 on bare oxides and graphite were 18% off, which passes (rev-vdW-DF2 was 29% off, and misses). The 20 prefactors of desorption were 1.5 decades off, mostly too high, which only just passes, but is no better than guessing one value for all. The 16 free-energy barriers to a first reaction on metals were 26% off, mostly too low, which misses (rev-vdW-DF2 was 26% off, mostly too low, and misses). The 14 free-energy barriers to a layer's decomposition on metals were 51% off, mostly too high, which misses, and is no better than guessing one value for all (rev-vdW-DF2 was 50% off, and misses). The worst was four times too high, in a perfect layer that left its fragments no free site, and 3 more layers gave no value. The 10 chances that a precursor reacts at a collision were 4.2 decades off, too high in 8, which misses, and is no better than guessing one value for all (rev-vdW-DF2 was 4.0 decades off, too high in 8, and misses). About half of those references are our estimates from the dose that saturates a face, whereas the calculation is for its best site. The 12 chances that H₂ or CH₄ reacts at a collision with a metal were 1.6 decades off, too high in 12, which passes (rev-vdW-DF2 was 1.0 decades off, too high in 10, and passes). The 43 full layers' densities were 27% off, which misses. On metals the outcome was right for 42 of 43 molecules that react on heating, and 18 of 27 that leave whole, which misses. Another 5 of its slowest cases hadn't ended. No rate was checked for a precursor of Mo, Ru or Hf, on a native oxide, or for any precursor on a layer.", "definitions": "Energies are electronic ones, in eV, with no zero-point term. A binding energy, a top and a reaction energy count from the surface and the molecule apart, and are negative where they lie lower. A reaction's top is its highest saddle, or what stands in for one, and its products may lie higher still. Its barrier is that top above the whole molecule's bound state, as it's given. No barrier was searched between that state and the gas or a path's start, so the desorption barrier is taken as the binding's size. A reaction's values are those of the site where its path was followed, and its product may lie lower at another. A table of the fastest reaction's rates takes each method's own fastest at each temperature. But on a layer each reaction's way in from the gas was followed too, and gives the top where it's the harder step. A layer's loss counts from the intact layer, with any co-reactant apart. It's that of one of the better-held molecules, so a weaker one may go sooner, and the last ones later. A method that has no value for it is given r²SCAN+rVV10's in the fates. Those and the uptakes are a freshly dosed layer's, before any co-reactant. A star marks what is bound to the surface, and ·H a molecule or ligand that has taken up a hydrogen.", "rates": {"about": "Rates are by transition-state theory, from each named method's energies on r²SCAN+rVV10's structures, with a value for each temperature. The spread is the range of the methods' logarithms. rev-vdW-DF2 and optB88-vdW are close kin, so their agreement shows little. Gases are ideal, with their translation, rigid rotation, symmetry number and spin. Calculated vibrations are r²SCAN+rVV10's harmonic ones, of the whole molecule and of the surface's light atoms that it engages. A small imaginary one counts as real, and any under 50 cm⁻¹ is raised to that. Vibrations from the clean face are r²SCAN+rVV10's harmonic ones for the same sort of state without the inhibitor, so they leave out any entropy that crowding takes. Estimated vibrations come from a rule of ours, which turns a gas's rigid motions into soft vibrations and is fitted to calculated ones, so their prefactors are only typical ones. On 919 calculated states, most of them outside that fit, it misses the free energy's thermal part by 12% on average (about 13-fold in a rate at 280 °C), and by far more with bulky ligands, so it's shifted to match a like calculated state where there is one. Every site is taken to cover 0.2 nm², to match the calculated one, to ignore its neighbours and to trap each molecule that strikes it while it's empty. Desorption follows from that by detailed balance. “At once” marks a constant over kT/h, about 10¹³ s⁻¹, where this theory fails and no spread is given. A reaction's rate is how fast an unreacted site is converted for good, if that were its only reaction. A product can fall back until its by-product leaves, or until a further step uses it up, which is assumed to take a second. Only the time that a site spends unreacted is counted, unless a reaction's note says otherwise, so a rate can exceed that step's. A reaction with no barrier, whose product lies below the bound molecule, is taken straight from the gas, with no wait as that molecule, so its rate is an upper limit. A layer's group that leaves as a molecule counts as lost only once it's in the gas. An H atom that splits off an arriving molecule on a metal is assumed not to return. The rate includes the wait for a molecule, so it can't exceed the collisions, and methods that all reach that limit may still differ on the barrier. Tunnelling, other conformers and a weakly bound molecule's free gliding are left out, so the spread isn't the whole error. These are single steps on an ideal face, and not rates of growth.", "celsius": [250, 400, 550], "pressures_Pa": {"precursor": 10, "inhibitor": 100, "co-reactant": 100}}, "surfaces": {"Mo(110)": {"is": "bare Mo(110)", "work_function_eV": {"r²SCAN+rVV10": 4.74}}, "bare HfO₂": {"is": "bare amorphous HfO₂", "note": "This is one patch of 1.2 nm² of one glass, whose sites differ from each other and from other patches'.", "slab's_band_edges_from_the_vacuum_eV": {"r²SCAN+rVV10": {"highest_filled": -7.09, "lowest_empty": -2.8}, "HSE06-D3(BJ)": {"highest_filled": -7.79, "lowest_empty": -2.43}}}}, "precursor_on_the_clean_surfaces": {"Mo(110)": {"doubts": ["Some of these results are doubtful; see the notes after them."], "whole_molecule": {"held_by": "4 bonds between its Mo and the face's Mo and 8 bonds between its Cl and the face's Mo", "shortest_distances_Å": {"its Mo to the face's Mo": 2.58, "its Cl to the face's Mo": 2.41}, "its_most_stretched_bond": "Mo–Cl, by 16%", "bader_charge_of_the_bound_molecule_e": -1.8, "binding_energy_eV": {"r²SCAN+rVV10": -6.78, "rev-vdW-DF2": -6.31, "optB88-vdW": -6.23, "spread": "0.55 eV (8%)"}, "vibrations": "calculated", "desorption": {"log10_prefactor_per_second_at_400_C": 17.4, "log10_rate_constant_per_second": {"r²SCAN+rVV10": [-46.6, -32.3, -23.3], "rev-vdW-DF2": [-42.0, -28.8, -20.4], "optB88-vdW": [-41.3, -28.2, -19.9], "spread": [5.3, 4.1, 3.4]}}}, "fastest_reaction_by_r²SCAN+rVV10_at_400_C": {"equation": "MoCl₅ → MoCl₄* + Cl*", "doubts": ["Some of these results are doubtful; see the notes after them."], "sort": "scission of its Mo–Cl bond", "bader_charge_of_the_gas's_atoms_at_its_end_e": -2.19, "reaction_energy_eV": {"r²SCAN+rVV10": -7.56, "rev-vdW-DF2": -6.98, "optB88-vdW": -6.85, "spread": "0.71 eV (9%)"}, "vibrations": "calculated", "notes_on_the_results": {"doubts": ["No barrier was found on the path to its product, so its rate is an upper limit."]}}, "notes_on_the_results": {"doubts": ["The search for poses also met a reacted state (MoCl₅ → MoCl₃* + Cl* + Cl*) at about -7.7 eV in r²SCAN+rVV10, below the bound molecule and every product on the surface that is given. No path to it is given, so the molecule may be held more firmly than these values and rates suggest."]}}, "bare HfO₂": {"cell": "1.19 nm², 93 atoms before the gas, 1×1 k-points and 540 eV", "whole_molecule": {"held_by": "2 bonds between its Mo and the face's O and 3 bonds between its Cl and the face's Hf", "shortest_distances_Å": {"its Mo to the face's O": 1.86, "its Cl to the face's Hf": 2.57}, "its_most_stretched_bond": "Mo–Cl, by 16%", "bader_charge_of_the_bound_molecule_e": -0.37, "binding_energy_eV": {"r²SCAN+rVV10": -3.35, "rev-vdW-DF2": -2.83, "optB88-vdW": -3.04, "HSE06-D3(BJ)": -3.57, "spread": "0.74 eV (22%)"}, "vibrations": "calculated", "desorption": {"log10_prefactor_per_second_at_400_C": 18.3, "log10_rate_constant_per_second": {"r²SCAN+rVV10": [-12.7, -5.7, -1.4], "rev-vdW-DF2": [-7.6, -1.8, 1.8], "optB88-vdW": [-9.7, -3.4, 0.5], "HSE06-D3(BJ)": [-14.7, -7.3, -2.7], "spread": [7.1, 5.5, 4.5]}}}, "fastest_reaction_by_r²SCAN+rVV10_at_400_C": {"equation": "MoCl₅ → MoCl₄* + Cl*", "doubts": ["Some of these results are doubtful; see the notes after them."], "sort": "scission of its Mo–Cl bond", "bader_charge_of_the_gas's_atoms_at_its_end_e": -0.37, "reaction_energy_eV": {"r²SCAN+rVV10": -3.83, "rev-vdW-DF2": -3.3, "optB88-vdW": -3.52, "HSE06-D3(BJ)": -4.25, "spread": "0.95 eV (25%)"}, "vibrations": "calculated", "notes_on_the_results": {"doubts": ["No barrier was found on the path to its product, so its rate is an upper limit.", "Its reaction energy is that of a lower form of the product, to which no way was calculated."]}}}}, "inhibitor_on_the_clean_surfaces": {"Mo(110)": {"whole_molecule": {"held_by": "2 bonds between its S and the face's Mo", "shortest_distances_Å": {"its S to the face's Mo": 2.42}, "bader_charge_of_the_bound_molecule_e": -0.24, "binding_energy_eV": {"r²SCAN+rVV10": -2.05, "rev-vdW-DF2": -1.85, "optB88-vdW": -1.84, "spread": "0.21 eV (10%)"}, "vibrations": "calculated", "desorption": {"log10_prefactor_per_second_at_400_C": 17.8, "log10_rate_constant_per_second": {"r²SCAN+rVV10": [-0.9, 3.3, 5.9], "rev-vdW-DF2": [1.0, 4.8, 7.1], "optB88-vdW": [1.1, 4.9, 7.2], "spread": [2.0, 1.6, 1.3]}}}, "fastest_reaction_by_r²SCAN+rVV10_at_400_C": {"equation": "BuSH → C₄H₉S* + H*", "sort": "a reaction in which its S–H bond parts", "lengths_at_its_top_Å": {"S–H, parting": 1.41}, "bader_charge_of_the_gas's_atoms_at_its_end_e": -1.1, "reaction_energy_eV": {"r²SCAN+rVV10": -3.77, "rev-vdW-DF2": -3.44, "optB88-vdW": -3.4, "spread": "0.37 eV (10%)"}, "vibrations": "calculated and estimated", "log10_prefactor_per_second_at_400_C": 12.4}, "other_reactions": [{"equation": "BuSH → SBu* + H*, by S–H scission", "r²SCAN+rVV10": {"reaction_energy_eV": -3.78}}, {"equation": "BuSH → C₄H₉S* + H*, by C–H scission", "r²SCAN+rVV10": {"reaction_energy_eV": -2.39}}]}, "bare HfO₂": {"cell": "1.19 nm², 93 atoms before the gas, 1×1 k-points and 540 eV", "whole_molecule": {"held_by": "1 bond between its S and the face's Hf and 1 hydrogen bond between its H and the face's O", "shortest_distances_Å": {"its S to the face's Hf": 2.67, "its H to the face's O": 1.8}, "its_most_stretched_bond": "S–H, by 4%", "bader_charge_of_the_bound_molecule_e": 0.07, "binding_energy_eV": {"r²SCAN+rVV10": -1.7, "rev-vdW-DF2": -1.48, "optB88-vdW": -1.66, "HSE06-D3(BJ)": -1.81, "ωB97M-V": -1.67, "spread": "0.33 eV (19%)"}, "vibrations": "calculated", "desorption": {"log10_prefactor_per_second_at_400_C": 18.0, "log10_rate_constant_per_second": {"r²SCAN+rVV10": [2.7, 6.2, 8.3], "rev-vdW-DF2": [5.0, 7.9, 9.7], "optB88-vdW": [3.2, 6.5, 8.6], "HSE06-D3(BJ)": [1.7, 5.4, 7.6], "ωB97M-V": [3.1, 6.4, 8.5], "spread": [3.3, 2.5, 2.1]}}}, "fastest_reaction_by_r²SCAN+rVV10_at_400_C": {"equation": "BuSH → SBu* + H*, by S–H scission", "doubts": ["Some of these results are doubtful; see the notes after them."], "sort": "scission of its S–H bond", "bader_charge_of_the_gas's_atoms_at_its_end_e": 0.04, "reaction_energy_eV": {"r²SCAN+rVV10": -2.28, "rev-vdW-DF2": -1.95, "optB88-vdW": -2.11, "HSE06-D3(BJ)": -2.47, "ωB97M-V": -2.32, "spread": "0.52 eV (23%)"}, "vibrations": "calculated", "notes_on_the_results": {"doubts": ["No barrier was found on the path to its product. By r²SCAN+rVV10 at 400 °C its product mostly falls back, so its rate rests on the assumed further step, and would be higher if that is quicker.", "Its reaction energy is that of a lower form of the product, to which no way was calculated."]}}}}, "inhibitor_layers": {"Mo(110)": {"form": "a layer of C₄H₉S from BuSH, held by S–Mo bonds (BuSH → C₄H₉S* + ½ H₂)", "molecules_in_the_cell": 9, "molecules_per_nm2": 5.9, "height_Å": 7.8, "bonds_to_the_face": {"S–Mo": {"for_each_molecule": 3.0, "mean_Å": 2.52}}, "share_of_the_face_hidden_from_above": 1.0, "widest_opening_from_above_Å": 0.0, "widest_opening_with_one_missing_Å": 0.5, "energy_of_adding_the_first_eV": {"r²SCAN+rVV10": -3.02, "rev-vdW-DF2": -2.81, "optB88-vdW": -2.8, "spread": "0.22 eV (7%)"}, "loss_by_heat": {"equation": "C₄H₉S* → C₄H₉* + S*", "doubts": ["Some of these results are doubtful; see the notes after them."], "reaction_energy_eV": {"r²SCAN+rVV10": -0.21, "rev-vdW-DF2": -0.24, "optB88-vdW": -0.14, "spread": "0.10 eV (48%)"}, "vibrations": "calculated and estimated", "notes_on_the_results": {"doubts": ["By r²SCAN+rVV10 at 400 °C its product mostly falls back, so its rate of crossing is an upper limit on its decomposing by this path.", "In C₄H₉S* → C₄H₉* + S* nothing was followed to the gas. Its products were reached by no joined path, and may still lie far above their lowest places. So the molecule may decompose nearly as fast as it crosses that top.", "Its reaction energy is that of a lower form of the product, to which no way was calculated.", "The layer is crowded, in that its weakest molecule gains 0.7 eV less than a lone one in r²SCAN+rVV10. Any one molecule's loss can relieve that, so a fast loss may only thin the layer."]}}, "loss_by_H₂": {"equation": "C₄H₉S* + H₂ → BuSH + H*", "doubts": ["Some of these results are doubtful; see the notes after them."], "reaction_energy_with_the_by_product_in_the_gas_eV": {"r²SCAN+rVV10": 1.88, "rev-vdW-DF2": 1.78, "optB88-vdW": 2.0, "spread": "0.22 eV (12%)"}, "vibrations": "calculated", "log10_rate_per_molecule_per_second": {"r²SCAN+rVV10": [-10.2, -4.6, -2.1], "rev-vdW-DF2": [-7.8, -3.8, -1.6], "optB88-vdW": [-9.7, -5.4, -2.9], "spread": [2.4, 1.6, 1.3]}, "notes_on_the_results": {"doubts": ["Its saddle is that of one stage of the reaction, and wasn't joined to the reactants and the product, so a higher one may lie on the way.", "The saddle relaxes back to a split H₂, whose energy is known only in r²SCAN+rVV10. The other methods' rates shift that by their median difference in 35 like losses on this face.", "This is of H₂'s binding. No bound state of the whole molecule was found.", "The layer is crowded, in that its weakest molecule gains 0.7 eV less than a lone one in r²SCAN+rVV10. Any one molecule's loss can relieve that, so a fast loss may only thin the layer."]}}}, "bare HfO₂": {"form": "a layer of C₄H₉S and H from BuSH, held by S–Hf bonds (BuSH → C₄H₉S* + H*)", "doubts": ["Some of these results are doubtful; see the notes after them."], "molecules_in_the_cell": 1, "molecules_per_nm2": 0.8, "height_Å": 3.4, "bonds_to_the_face": {"S–Hf": {"for_each_molecule": 1.0, "mean_Å": 2.49}}, "share_of_the_face_hidden_from_above": 0.33, "widest_opening_from_above_Å": 7.6, "face's_protons_left_in_the_cell": {"O–H": 1}, "energy_of_adding_the_first_eV": {"r²SCAN+rVV10": -2.28, "rev-vdW-DF2": -1.95, "optB88-vdW": -2.11, "HSE06-D3(BJ)": -2.47, "ωB97M-V": -2.32, "spread": "0.52 eV (23%)"}, "loss_by_heat": {"equation": "C₄H₉S* → C₄H₈ + S* + H*", "reaction_energy_with_the_by_product_in_the_gas_eV": {"r²SCAN+rVV10": 1.32, "rev-vdW-DF2": 1.25, "optB88-vdW": 1.36, "HSE06-D3(BJ)": 1.41, "ωB97M-V": 1.25, "spread": "0.16 eV (12%)"}, "vibrations": "calculated"}, "notes_on_the_results": {"doubts": ["The layer that we call full hides 33% of the face, not counting the face's own groups, and has an opening 7.6 Å wide. One more molecule can be added, and only our criterion on its energy stops the layer there."]}}}, "precursor_on_a_full_layer": {"Mo(110)": {"note": "These take the layer as given, though r²SCAN+rVV10 doesn't show it to stay at 250 or 400 or 550 °C.", "cell": "1.54 nm², with 214 atoms in the slab and its layer, 2×2 k-points and a cutoff of 510 eV", "doubts": ["Some of these results are doubtful; see the notes after them."], "whole_molecule": {"held_by": "the charge that it has traded with the surface, with no bond or hydrogen bond, going by distances", "shortest_distances_Å": {"its Mo to an inhibitor's H": 2.75}, "height_of_its_Mo_above_the_undisturbed_layer's_highest_heavy_atom_Å": 2.9, "bader_charge_of_the_bound_molecule_e": -0.74, "binding_energy_eV": {"r²SCAN+rVV10": -1.75, "rev-vdW-DF2": -1.33, "optB88-vdW": -1.53, "spread": "0.42 eV (24%)"}, "vibrations": "estimated", "desorption": {"log10_prefactor_per_second_at_400_C": 16.8, "log10_rate_constant_per_second": {"r²SCAN+rVV10": [1.4, 4.8, 7.0], "rev-vdW-DF2": [5.4, 8.0, 9.6], "optB88-vdW": [3.5, 6.5, 8.4], "spread": [4.0, 3.2, 2.6]}}}, "notes_on_the_results": {"doubts": ["The whole precursor binds more strongly once it has entered between the inhibitors, which is listed as a reaction.", "The bound precursor is partly or wholly an ion, with no bond to the face or the layer. Such ions repel, so this binding holds only for about one to a cell, and doesn't show that they would fill the sites. No hybrid checked that transfer of charge, which semilocal functionals tend to overstate."]}}, "bare HfO₂": {"note": "These take the layer as given, though r²SCAN+rVV10 doesn't show it to stay at 400 or 550 °C.", "cell": "1.19 nm², with 108 atoms in the slab and its layer, 1×1 k-points and a cutoff of 540 eV", "doubts": ["Some of these results are doubtful; see the notes after them."], "whole_molecule": {"held_by": "bonding of its Mo to the face's O and bonding of its Cl to the face's Hf", "shortest_distances_Å": {"its Cl to the face's Hf": 2.56, "its Mo to the face's O": 1.9}, "height_of_its_Mo_above_the_undisturbed_layer's_highest_heavy_atom_Å": 0.0, "bader_charge_of_the_bound_molecule_e": -0.41, "binding_energy_eV": {"r²SCAN+rVV10": -2.77, "rev-vdW-DF2": -2.3, "optB88-vdW": -2.55, "HSE06-D3(BJ)": -2.94, "spread": "0.64 eV (23%)"}, "vibrations": "estimated", "desorption": {"log10_prefactor_per_second_at_400_C": 16.8, "log10_rate_constant_per_second": {"r²SCAN+rVV10": [-8.6, -2.9, 0.7], "rev-vdW-DF2": [-4.0, 0.7, 3.6], "optB88-vdW": [-6.4, -1.2, 2.0], "HSE06-D3(BJ)": [-10.1, -4.1, -0.3], "spread": [6.1, 4.8, 3.9]}}}, "fastest_reaction_by_r²SCAN+rVV10_at_400_C": {"equation": "[C₄H₉S]* + MoCl₅ → Cl* + [C₄H₉S]MoCl₄, where the inhibitor's group is in square brackets", "sort": "an attack at the S that anchors the inhibitor, with a ligand going to the face's Hf", "lengths_at_its_top_Å": {"Mo–Cl, parting": 2.39, "Mo–S, forming": 2.35, "Cl–Hf, forming": 3.44}, "reaction_energy_with_the_by_product_in_the_gas_eV": {"r²SCAN+rVV10": -0.86, "rev-vdW-DF2": -0.87, "optB88-vdW": -0.77, "HSE06-D3(BJ)": -0.76, "spread": "0.11 eV (13%)"}, "desorption_barrier_of_the_by_product_eV": {"r²SCAN+rVV10": 1.2, "rev-vdW-DF2": 1.01, "optB88-vdW": 1.3, "HSE06-D3(BJ)": 1.51, "spread": "0.50 eV (42%)"}, "vibrations": "estimated", "log10_prefactor_per_second_at_400_C": 13.2}, "notes_on_the_results": {"doubts": ["Other bonds changed too, or an inhibitor was pushed up, and the energies include that.", "D3's coefficients for Mo switch near these structures, by a step of about 0.10 eV for each such atom, so HSE06-D3(BJ)'s values are less sure."]}}}, "precursor_on_a_layer_with_one_molecule_missing": {"Mo(110)": {"note": "These take the layer as given, though r²SCAN+rVV10 doesn't show it to stay at 250 or 400 or 550 °C.", "cell": "1.54 nm², with 200 atoms in the slab and its layer, 2×2 k-points and a cutoff of 510 eV", "doubts": ["Some of these results are doubtful; see the notes after them."], "not_searched": ["The products of scission of its Mo–Cl bond didn't keep their bonds as DFT relaxed them."], "whole_molecule": {"held_by": "the charge that it has traded with the surface, with no bond or hydrogen bond, going by distances", "shortest_distances_Å": {"its Cl to an inhibitor's H": 2.59}, "height_of_its_Mo_above_the_undisturbed_layer's_highest_heavy_atom_Å": 1.5, "bader_charge_of_the_bound_molecule_e": -0.89, "binding_energy_eV": {"r²SCAN+rVV10": -2.23, "rev-vdW-DF2": -1.7, "optB88-vdW": -1.92, "spread": "0.53 eV (24%)"}, "vibrations": "estimated", "desorption": {"log10_prefactor_per_second_at_400_C": 16.8, "log10_rate_constant_per_second": {"r²SCAN+rVV10": [-3.3, 1.2, 4.1], "rev-vdW-DF2": [1.8, 5.2, 7.3], "optB88-vdW": [-0.2, 3.6, 6.0], "spread": [5.1, 4.0, 3.2]}}}, "fastest_reaction_by_r²SCAN+rVV10_at_400_C": {"doubts": ["Some of these results are doubtful; see the notes after them."], "sort": "an attack at the S that anchors the inhibitor, with a ligand going to the face's Mo", "reaction_energy_eV": {"r²SCAN+rVV10": -4.33, "rev-vdW-DF2": -4.27, "optB88-vdW": -4.29, "spread": "0.06 eV (1%)"}, "vibrations": "estimated", "log10_prefactor_per_second_at_400_C": 12.2, "notes_on_the_results": {"doubts": ["A constrained structure stands in for its transition state, so its rate is rough.", "Its top is a structure with the whole precursor held where its way in between the inhibitors was hardest in the learned potential. That top, and so the barrier, are those of getting in between the inhibitors, and not of the change in bonds.", "The surface without what leaves was built afresh from the undisturbed layer, which gave a lower form than the search's own. No path to that form was searched.", "Other bonds changed too, or an inhibitor was pushed up, and the energies include that."]}}, "notes_on_the_results": {"doubts": ["The whole precursor binds more strongly once it has entered between the inhibitors, which is listed as a reaction.", "The bound precursor is partly or wholly an ion, with no bond to the face or the layer. Such ions repel, so this binding holds only for about one to a cell, and doesn't show that they would fill the sites. No hybrid checked that transfer of charge, which semilocal functionals tend to overstate."]}}, "bare HfO₂": "The cell holds one molecule, so this is the clean surface."}, "comparison": {"about": "These are calculated steps on ideal slabs, and no forecast of whether or where a film grows, even where the methods agree. A rule that we built on such steps called 22 of 50 published cases of selective deposition rightly (44%), where always saying “no selectivity” gets 25. What follows comes from the same states as the rates above. The precursor's uptake is how often an empty site gains it for at least a second. Where the bound molecule stays that long, every collision is assumed to count, less any that a calculated saddle before that state turns back. Otherwise it's the collisions times the chance of its likeliest reaction that leaves its central atom there. It has a range where a product can fall back or carry that atom off, or where the whole molecule, if it ignored its neighbours, would fill most sites but leaves within a second, as the further step that uses that state up takes a second or no time. Where r²SCAN+rVV10 has a by-product leave within that second, its calculated exit is the further step, and gives no range. By our own criterion the inhibitor stays where a lone molecule takes the layer's form within 100 s at 100 Pa, and then can't return to the gas within a second. A form that loses an H to a metal, or an acidic one to a bare metallic nitride's N or a metal's adsorbed O (whose hop to the metal is assumed), stays instead unless it's over 0.2 eV uphill in free energy, with that H adsorbed or gone as H₂ at 0.1 Pa, and always where we lack the H's energy. The layer is then taken to be complete, unless heat removes one of its molecules, or takes one over the top of a scission on a metal (other than a β hydrogen's), within a second, which may only thin it, and the precursor then has no rate. Nor has it where a form that wouldn't last crosses such a top, or loses one of two fragments other than H, sooner than it returns to the gas. Otherwise, where no form stays the surface is taken to be clean, though a few molecules may still break there, and where only another form does, whose layer wasn't calculated, the precursor has no rate. A layer is full by our own cut-off on what a further molecule gains, and a missing molecule's site is as it was before the inhibitor came. Further bonds, cross-links and reactions of a molecule's leftover ligands are left out, and only a few sorts of loss were searched. A form that has given off a by-product is assumed not to return, though on a hydroxylated oxide it might, by taking a neighbouring OH's proton.", "the_inhibitor's_fate": {"Mo(110)": {"r²SCAN+rVV10": ["thins or decomposes", "thins or decomposes", "thins or decomposes"], "rev-vdW-DF2": ["thins or decomposes", "thins or decomposes", "thins or decomposes"], "optB88-vdW": ["thins or decomposes", "thins or decomposes", "thins or decomposes"]}, "bare HfO₂": {"r²SCAN+rVV10": ["stays", "doesn't stay", "doesn't stay but may change the face"], "rev-vdW-DF2": ["doesn't stay", "doesn't stay", "doesn't stay but may change the face"], "optB88-vdW": ["stays", "doesn't stay", "doesn't stay but may change the face"], "HSE06-D3(BJ)": ["stays", "doesn't stay", "doesn't stay"], "ωB97M-V": ["stays", "doesn't stay", "doesn't stay"]}}, "log10_of_the_precursor's_uptake_on_Mo(110)_over_that_on_bare HfO₂": {"without the inhibitor": {"r²SCAN+rVV10": [0.0, 0.0, 0.0], "rev-vdW-DF2": [0.0, 0.0, 0.0], "optB88-vdW": [0.0, 0.0, 0.0], "spread": [0.0, 0.0, 0.0]}}, "at_400_C": {"without the inhibitor": "By r²SCAN+rVV10, on Mo(110) the precursor binds by 6.8 eV and stays, and is assumed to be taken up at every collision, which is an upper limit, as any barrier on its way in is left out. On bare HfO₂ the precursor binds by 3.4 eV and stays, and is assumed to be taken up at every collision, which is an upper limit, as any barrier on its way in is left out. Its calculated uptake is within tenfold on the two by all 3 methods. It's over 1 s⁻¹ on both by all 3 methods."}}, "run_times": {"about": "Measured hours of all the calculations that this pair draws on, most of which other records share. A card is a GPU.", "programs": ["dft", "dft", "PET-MAD-S 1.6.0", "simple-dftd3 1.7"], "r²SCAN+rVV10": {"core_hours": 1976.94}, "rev-vdW-DF2": {"core_hours": 305.72}, "optB88-vdW": {"core_hours": 266.55}, "HSE06-D3(BJ)": {"core_hours": 92.71}, "ωB97M-V": {"core_hours": 199.89, "card_hours": 0.01}, "searches, and other runs": {"core_hours": 698.42, "card_hours": 0.2}}}